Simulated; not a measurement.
{"formula": "CaPd12", "space_group": "P6/mmm", "property": "relaxed structure and formation energy", "method": {"name": "r²SCAN", "program": "dft", "known_error": "On alloys and other crystals with few anions or none in our tests, it missed measured formation enthalpies by 0.05 eV per atom and volumes by 1.5% on average. Its competing phases and elements may have used any of our builds. Put on one zero, their energies agreed within 0.13 meV per atom in nine of ten, but about one magnetic run in fifty ended in another state."}, "notes": ["A learned potential took the relaxation's first steps, and DFT finished it. No distortion of lower symmetry was looked for, except any that an order of spins or orbitals brings, so the crystal may be unstable against one.", "The hull is built from a list of measured and predicted phases of these elements, in the same method. Most of those were relaxed by a learned potential and then loosely by DFT, which in a few left the potential's cell as it was.", "In our tests the cohesive energies of 22 transition metals missed by 0.4 eV per atom on average, and a compound carries its elements' errors in proportion.", "The states at the Fermi level are averaged over about 0.1 eV.", "A label such as Pd1 counts that element's sites, in the structure's order.", "The formation energy is relative to fcc Ca and fcc Pd (ferromagnetic in r²SCAN, unlike the real metal; the moments lower that metal by about 10 meV per Pd atom).", "Our list of phases has no other structure of this formula, so none was compared."], "values": {"formation_energy_eV_per_atom": -0.081, "energy_above_hull_meV_per_atom": 95, "cohesive_energy_eV_per_atom": 4.03, "band_gap_eV": 0.0, "states_at_fermi_level_per_eV_per_atom": 1.24, "unenhanced_sommerfeld_coefficient_mJ_per_K2_per_mol_of_atoms": 2.91, "density_g_per_cm3": 10.23, "volume_Å3_per_atom": 16.45, "magnetic_order": "none", "dimensions_of_bonding": 3, "is_polar": false, "nearest_neighbours_Å": {"Pd–Pd": 2.59, "Ca–Pd": 3.03}, "neighbours": {"Ca": "20 Pd (6 at 3.03, 2 at 3.20 and 12 at 3.44 Å)", "Pd1": "9 Pd (6 at 2.70 and 3 at 3.03 Å) and 3 Ca at 3.03 Å", "Pd2": "15 Pd (6 at 2.72, 3 at 3.03 and 6 at 3.29 Å)", "Pd3": "13 Pd (1 at 2.59, 6 at 2.79 and 6 at 3.29 Å) and 1 Ca at 3.20 Å", "Pd4": "10 Pd at 2.62 to 2.79 Å and 2 Ca at 3.44 Å [distorted icosahedron]"}, "lowest_mixture_of_other_formulas": [{"formula": "Pd", "share_of_atoms": 0.692}, {"formula": "CaPd3", "space_group": "R-3m", "share_of_atoms": 0.308, "formation_energy_eV_per_atom": -0.571, "structure_is_by_analogy": true}], "energy_above_that_mixture_meV_per_atom": 95}, "structure": {"cell": {"a": 5.242, "c": 8.987}, "sites": [["Ca", "1a", 0, 0, 0], ["Pd", "2c", "1/3", "2/3", 0], ["Pd", "2d", "1/3", "2/3", 0.5], ["Pd", "2e", 0, 0, 0.3556], ["Pd", "6i", 0.5, 0, 0.2486]], "relaxed_in": "r²SCAN", "before_relaxation": {"source": "a calculated one from the Open Quantum Materials Database", "space_group": "P6/mmm", "cell": {"a": 5.248, "c": 9.063}, "sites": [["Ca", "1a", 0, 0, 0], ["Pd", "2c", "1/3", "2/3", 0], ["Pd", "2d", "1/3", "2/3", 0.5], ["Pd", "2e", 0, 0, 0.3567], ["Pd", "6i", 0.5, 0, 0.2478]]}}, "notes_on_the_results": {"notes": ["No lower state came from starting with parallel or opposed spins. The first, coarse run had moments, which died in the relaxation."]}, "run_times": {"relaxation_and_ground_state": ["The learned potential PET-MAD, first guess at the structure, which DFT may not use (13 atoms): 12 s on 4 vCPUs (Intel Xeon).", "r²SCAN single point, 11 runs (13 atoms): from 16 s (196 k-points, light settings) to 52 s (196 k-points, spin-polarised, light settings) on 4 vCPUs (Intel Xeon), summing to 5.5 min.", "r²SCAN single point (13 atoms, 196 k-points, spin-polarised, light settings): 30 s on 16 vCPUs (Intel Xeon).", "r²SCAN relaxation, 3 runs (13 atoms): from 17 s (196 k-points, spin-polarised, 4 steps) to 30 s (600 k-points, 5 steps) on 16 vCPUs (Intel Xeon), summing to 64 s.", "r²SCAN single point with band energies (13 atoms, 320 k-points, bands at 125 k-points): 10 s on 16 vCPUs (Intel Xeon).", "Together these used 50 vCPU-minutes."]}}